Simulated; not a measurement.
{"formula": "BaAg2SnSe3S", "space_group": "P1", "property": "Seebeck coefficient against doping and temperature", "of": {"carriers": "electrons"}, "method": {"name": "Boltzmann equation at a constant relaxation time, on r²SCAN's bands with spin–orbit coupling and without rVV10", "program": "The DFT code and BoltzTraP2 26.3.1", "known_error": "In our tests on 18 doped crystals with gaps under 1 eV in r²SCAN, it missed 76 measured coefficients by 24 μV/K in the median, and nine in ten by under 100."}, "notes": ["BoltzTraP2 interpolated the bands from 357 k-points that symmetry leaves distinct, and misses further points near the edges by about 1 meV.", "The undoped values hang on the gap, and the coefficient above all on the assumption that electrons and holes have the same relaxation time. At 300 K they hold only for a perfect crystal, since a real one's defects can outnumber so few carriers.", "Each mass is that of one parabolic band with as many electrons and the same conductivity or Seebeck coefficient. Those are of the electrons alone, and count the undoped crystal's own among them.", "The values without an axis are for grains of all orientations side by side. In so low a symmetry the axes are the conductivity's principal ones, which are found anew at each doping and temperature.", "While one sign of carrier conducts, the coefficient depends on how the relaxation time changes with energy, and not on its length. The second set of values has scattering in proportion to the density of states, which in doped crystals missed measurements by more, nearly always falling short, and sometimes had the wrong sign.", "Doping only moves the Fermi level in the static crystal's bands, which is crude at 10²¹ per cm³. Phonon drag and polarons are left out, and whether the crystal can be so doped or so heated isn't calculated.", "The remaining notes are on the crystal's structure and ground state.", "r²SCAN+rVV10 puts Cu's and Ag's filled d levels too high, so such a compound's gap is typically 0.6 to 1.1 eV too narrow, and can close."], "caution": "Some of these results are doubtful; see the notes after them.", "values": {"net_doping_per_cm3": [1e+18, 1e+19, 1e+20, 1e+21], "seebeck_coefficient_microvolt_per_K": {"300 K": [-338, -156, -47, -48], "600 K": [-422, -244, -104, -67], "900 K": [-159, -307, -165, -81]}, "seebeck_coefficient_with_scattering_by_density_of_states_microvolt_per_K": {"300 K": [-285, -112, -5, 63], "600 K": [-364, -182, -25, 75], "900 K": [-185, -229, -66, 61]}, "seebeck_coefficient_by_axis_microvolt_per_K": {"best conducting": {"300 K": [-340, -158, -48, -48], "600 K": [-427, -246, -105, -66], "900 K": [-213, -312, -165, -79]}, "second": {"300 K": [-336, -154, -42, -52], "600 K": [-411, -238, -95, -76], "900 K": [-61, -290, -153, -90]}, "third": {"300 K": [-338, -156, -52, -41], "600 K": [-427, -248, -116, -60], "900 K": [-200, -321, -180, -76]}}, "conductivity_over_relaxation_time_1e18_per_ohm_m_s": {"300 K": [0.095, 0.92, 7.4, 31], "600 K": [0.087, 0.83, 6.6, 26], "900 K": [0.18, 0.66, 5.1, 22]}, "conductivity_over_relaxation_time_by_axis_1e18_per_ohm_m_s": {"best conducting": {"300 K": [0.14, 1.3, 11, 47], "600 K": [0.13, 1.2, 9.9, 39], "900 K": [0.24, 0.97, 7.5, 32]}, "second": {"300 K": [0.089, 0.86, 6.4, 26], "600 K": [0.08, 0.75, 5.6, 22], "900 K": [0.18, 0.58, 4.2, 18]}, "third": {"300 K": [0.059, 0.57, 4.6, 21], "600 K": [0.054, 0.52, 4.2, 18], "900 K": [0.11, 0.42, 3.4, 15]}}, "undoped_seebeck_coefficient_microvolt_per_K": {"300 K": -143, "600 K": -68, "900 K": -12}, "undoped_seebeck_coefficient_with_scattering_by_density_of_states_microvolt_per_K": {"300 K": -368, "600 K": -187, "900 K": -82}, "undoped_seebeck_coefficient_by_axis_microvolt_per_K": {"best conducting": {"300 K": -260, "600 K": -145, "900 K": -73}, "second": {"300 K": 28, "600 K": 47, "900 K": 88}, "third": {"300 K": -204, "600 K": -110, "900 K": -58}}, "undoped_conductivity_over_relaxation_time_1e18_per_ohm_m_s": {"300 K": 4.4e-05, "600 K": 0.017, "900 K": 0.16}, "undoped_conductivity_over_relaxation_time_by_axis_1e18_per_ohm_m_s": {"best conducting": {"300 K": 5.7e-05, "600 K": 0.023, "900 K": 0.21}, "second": {"300 K": 4.8e-05, "600 K": 0.019, "900 K": 0.18}, "third": {"300 K": 2.6e-05, "600 K": 0.01, "900 K": 0.096}}, "undoped_carriers_of_each_sign_per_cm3": {"300 K": 260000000000000.0, "600 K": 1.1e+17, "900 K": 1.3e+18}, "fermi_level_above_the_conduction_band_bottom_eV": {"300 K": [-0.03, 0.04, 0.23, 0.47], "600 K": [-0.13, 0.0, 0.2, 0.44], "900 K": [-0.22, -0.08, 0.13, 0.39]}, "conductivity_mass_in_electron_masses": {"300 K": [0.3, 0.31, 0.38, 0.91], "600 K": [0.33, 0.34, 0.43, 1.1], "900 K": [0.43, 0.44, 0.56, 1.3]}, "seebeck_mass_in_electron_masses": {"300 K": [0.3, 0.3, 0.34, 1.6], "600 K": [0.32, 0.32, 0.41, 1.1], "900 K": [0.4, 0.41, 0.5, 0.95]}, "highest_power_factor_over_relaxation_time_1e10_W_per_m_K2_s": {"300 K": 7.0, "600 K": 12, "900 K": 16}, "doping_at_that_power_factor_per_cm3": {"300 K": 1e+21, "600 K": 8e+20, "900 K": 5e+20}, "seebeck_coefficient_at_that_power_factor_microvolt_per_K": {"300 K": -48, "600 K": -72, "900 K": -108}, "with_a_coefficient_of_at_least_100_microvolt_per_K": {"highest_power_factor_over_relaxation_time_1e10_W_per_m_K2_s": {"300 K": 2.3, "600 K": 7.3}, "doping_at_that_power_factor_per_cm3": {"300 K": 1e+19, "600 K": 1e+20}, "seebeck_coefficient_at_that_power_factor_microvolt_per_K": {"300 K": -133, "600 K": -101}}, "gap_of_these_bands_eV": 0.51}, "structure": {"cell": {"a": 6.548, "b": 6.554, "c": 6.588, "alpha": 114.93, "beta": 111.56, "gamma": 101.66}, "sites": [["Ag", "1a", 0, 0, 0], ["Ag", "1a", 0.3433, 0.345, 0.9649], ["Ba", "1a", 0.679, 0.1716, 0.4743], ["Sn", "1a", 0.172, 0.6846, 0.4747], ["Se", "1a", 0.2008, 0.7072, 0.8784], ["Se", "1a", 0.5437, 0.6413, 0.4636], ["Se", "1a", 0.8009, 0.3023, 0.0711], ["S", "1a", 0.156, 0.0539, 0.4882]], "relaxed_in": "r²SCAN+rVV10", "starting_structure": "a calculated one from the Open Quantum Materials Database"}, "ground_state": {"method": "r²SCAN+rVV10", "program": "dft", "energy_above_hull_meV_per_atom": 4, "magnetic_order": "none"}, "notes_on_the_results": {"notes": ["The undoped crystal's own electrons and holes change the coefficient by 10 μV/K or more up to 10¹⁸ per cm³ at 600 K and up to 10¹⁹ at 900 K, and the second set's often at heavier doping and lower temperature too. Those values hang on the gap, and on giving electrons and holes the same relaxation time. r²SCAN usually makes a gap too narrow. HSE06 gives these bands a gap of 0.98 eV.", "The bands have a gap of 0.51 eV, against a gap of 0.51 eV without spin–orbit coupling.", "Within 0.3 eV of their bottom, the conduction bands have minima at Γ (one valley) and at the zone-boundary point k = (0.5, 0.5, −0.5) (one valley, 0.27 eV higher). Here k is in the reciprocal axes of the conventional cell. Valleys with a barrier of under 15 meV between them count as one.", "The highest power factor is sought among the dopings of 10¹⁷ to 10²¹ per cm³ that give the coefficient the carriers' own sign, and leave the Fermi level within 0.5 eV of the gap. At 300 K it is still rising at one of those limits. At 300 and 600 K its coefficient is under 100 μV/K in size, so the carriers' own conduction of heat would leave a poor thermoelectric."]}, "run_times": {"this_property": ["r²SCAN single point (8 atoms, 4×4×4 k-mesh): 17 s on 4 vCPUs (AMD EPYC).", "r²SCAN single point (8 atoms, 6×6×6 k-mesh): 13 s on 16 vCPUs (AMD EPYC).", "r²SCAN single point with band energies (8 atoms, 5×5×5 k-mesh, bands at 260 k-points): 26 s on 16 vCPUs (AMD EPYC).", "r²SCAN single point with band energies (8 atoms, 5×5×5 k-mesh, bands at 14 k-points): 33 s on 4 vCPUs (AMD EPYC).", "r²SCAN+SOC single point with band energies, 3 runs (8 atoms, 96 k-points): from 38 s (bands at 112 k-points) to 77 s (bands at 139 k-points) on 16 vCPUs (AMD EPYC), summing to 3.0 min.", "BoltzTraP2, band interpolation and Boltzmann transport (8 atoms, 4 bands, 357 irreducible k-points): 5 s on 4 vCPUs (AMD EPYC).", "BoltzTraP2, band interpolation and search for valleys (8 atoms, 4 bands, 357 irreducible k-points): 4 s on 4 vCPUs (AMD EPYC).", "Together these used 62 vCPU-minutes."]}}